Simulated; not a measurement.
{"formula": "BeSb2", "space_group": "C2/c", "property": "relaxed structure and formation energy", "method": {"name": "r²SCAN+rVV10", "program": "dft", "known_error": "On compounds with a large volume per atom in our tests, it missed measured formation enthalpies by 0.06 eV per atom and volumes by 1.7% on average. Its competing phases and elements may have used one too. Put on one zero, their energies agreed within 0.13 meV per atom in nine of ten, but about one magnetic run in fifty ended in another state."}, "notes": ["A learned potential took the relaxation's first steps, and DFT finished it. No distortion of lower symmetry was looked for, except any that an order of spins or orbitals brings, so the crystal may be unstable against one.", "The values with spin–orbit coupling rest on a further run, with no atom moved. All the others leave it out.", "The hull is built from a list of measured and predicted phases of these elements, in the same method. Most of those were relaxed by a learned potential and then loosely by DFT, which in a few left the potential's cell as it was.", "A label such as Be1 counts that element's sites, in the structure's order.", "The formation energy is relative to hcp Be and rhombohedral Sb.", "Our list of phases has no other structure of this formula, so none was compared.", "Its two gaps alone don't show whether spin–orbit coupling has inverted the bands.", "With spin–orbit coupling a gap in r²SCAN+rVV10 is usually too narrow, unless the bands are inverted, so it needn't be nearer the real one than the gap without."], "caution": "Some of these results are doubtful; see the notes after them.", "structure": {"cell": {"a": 11.875, "b": 11.871, "c": 9.287, "beta": 108.6}, "sites": [["Be", "8f", 0.082, 0.1866, 0.0787], ["Be", "8f", 0.1683, 0.4377, 0.4183], ["Sb", "4e", 0, 0.0816, 0.25], ["Sb", "4e", 0, 0.5428, 0.25], ["Sb", "8f", 0.0786, 0.3123, 0.5604], ["Sb", "8f", 0.1726, 0.0617, 0.9423], ["Sb", "8f", 0.2299, 0.3127, 0.2469]], "relaxed_in": "r²SCAN+rVV10", "before_relaxation": {"source": "a guess, made by putting other elements into another crystal's structure, and relaxing or resizing it with learned potentials", "space_group": "C2/c", "cell": {"a": 11.892, "b": 11.894, "c": 9.336, "beta": 108.58}, "sites": [["Be", "8f", 0.0829, 0.1864, 0.0804], ["Be", "8f", 0.1684, 0.4385, 0.4182], ["Sb", "4e", 0, 0.081, 0.25], ["Sb", "4e", 0, 0.543, 0.25], ["Sb", "8f", 0.0771, 0.3126, 0.558], ["Sb", "8f", 0.1729, 0.063, 0.9421], ["Sb", "8f", 0.2303, 0.3123, 0.2488]]}}, "values": {"formation_energy_eV_per_atom": 0.007, "energy_above_hull_meV_per_atom": 7, "cohesive_energy_eV_per_atom": 3.15, "band_gap_eV": 0.29, "gap_is_direct": false, "least_direct_gap_eV": 0.39, "density_g_per_cm3": 5.41, "volume_Å3_per_atom": 25.85, "magnetic_order": "none", "formation_energy_with_spin_orbit_eV_per_atom": 0.008, "band_gap_with_spin_orbit_eV": 0.11, "least_direct_gap_with_spin_orbit_eV": 0.23, "dimensions_of_bonding": 3, "is_polar": false, "nearest_neighbours_Å": {"Be–Sb": 2.41}, "neighbours": {"Be1 and Be2": "4 Sb at 2.41 to 2.45 Å [tetrahedron, angles 104 to 120°]", "Sb1, Sb2, Sb3, Sb4 and Sb5": "2 Be at 2.41 to 2.45 Å (119 to 120° apart) and 2 Sb at 2.82 to 2.83 Å"}, "lowest_mixture_of_other_formulas": [{"formula": "Sb", "share_of_atoms": 0.667}, {"formula": "Be", "share_of_atoms": 0.333}], "energy_above_that_mixture_meV_per_atom": 7}, "notes_on_the_results": {"notes": ["With a gap as narrow as this crystal's, r²SCAN+rVV10 can put the wrong valley lowest, as it does in Ge.", "The relaxed crystal is itself among the listed phases, one built by analogy with a form of BeP₂.", "No moments survive from a start with parallel spins.", "The band gap is indirect, from Γ to a point near k = (0, 0.38, 0). At their nearest, the two edges' k-points lie 0.20 Å⁻¹ apart. The least direct gap lies at a point near k = (0.02, 0.07, −0.01). Here k is in the reciprocal axes of the conventional cell.", "In r²SCAN+rVV10, a gap as narrow as this crystal's is often half the real one, or less."]}, "run_times": {"relaxation_and_ground_state": ["The learned potential PET-MAD, first guess at the structure, which DFT may not use (24 atoms): 15 s on 4 vCPUs (AMD EPYC).", "r²SCAN+rVV10 single point, 3 runs (24 atoms): from 11 s (18 k-points, spin-polarised) to 12 s (75 k-points) on 16 vCPUs (AMD EPYC), summing to 34 s.", "r²SCAN+rVV10 single point, 2 runs (24 atoms, 18 k-points): 12 s (light settings) and 15 s on 4 vCPUs (AMD EPYC).", "r²SCAN+rVV10 relaxation (24 atoms, 45 k-points, 5 steps): 18 s on 16 vCPUs (AMD EPYC).", "r²SCAN+rVV10 single point with band energies, 5 runs (24 atoms, 45 k-points): from 10 s (bands at 9 k-points) to 35 s (bands at 107 k-points) on 16 vCPUs (AMD EPYC), summing to 85 s.", "r²SCAN+rVV10+SOC single point with band energies, 2 runs (24 atoms, 18 k-points): 28 s (with a search for the band edges over many further k-points) and 29 s (bands at 14 k-points) on 16 vCPUs (AMD EPYC).", "Together these used 55 vCPU-minutes."]}}